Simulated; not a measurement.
{"formula": "SrYAlS4", "space_group": "P2_1/m", "property": "orbital make-up of the electronic states", "method": {"name": "r²SCAN, with Löwdin's projections of the states", "program": "our DFT code", "known_error": "In our tests on 61 crystals, our DFT code and VASP agreed within 0.05 eV on a centre and 1 point on a share nine times in ten, but another choice of orbitals often changes a share by 10 to 60% of itself, and typically moves a centre by 0.1 eV, or by 0.3 for an early metal's d and 0.7 for a metal's p."}, "notes": ["Our DFT code projects the states on free atoms' orbitals, made orthogonal by Löwdin's method, and our own script averages over energy, so counts and shares are approximate.", "A shell's centre is the mean energy of the middle 80% of its filled states, over all its element's atoms, and its marks are the means around their 10% and 90% points. Its count includes its share of the bonds, so a formally empty shell has one too.", "Energies are from the valence-band top, and states are counted down to −17 eV. A shell may have gaps between its marks, so its centre is a mean and needn't be a level. Weight in a distant band can pull a mark far out, and the centre too.", "The shares of the highest filled and the lowest empty state are means over any states that are degenerate with them. Those within 0.3 eV can differ, since a flatter band nearby can outweigh that state.", "The rest of the states lies in shells that aren't named, such as most elements' outer s, or in no orbital, as between the atoms. Most metals' empty p shells aren't projected on, so their neighbours' counts and shares take in part of that weight.", "The empty d shell of Sr is projected on for the shares, and not for the counts.", "The d shells of Sr and Y are wide enough to take in part of the neighbours' states, so their weight in the filled states can be too high.", "The remaining notes are on the crystal's structure and ground state.", "The gap in r²SCAN is typically 20 to 30% too narrow, by our tests."], "structure": {"cell": {"a": 6.511, "b": 6.645, "c": 8.015, "beta": 107.18}, "sites": [["Sr", "2e", 0.2481, 0.25, 0.4388], ["Y", "2e", 0.28, 0.25, 0.947], ["Al", "2e", 0.7407, 0.25, 0.8196], ["S", "2e", 0.9403, 0.25, 0.6399], ["S", "2e", 0.9482, 0.25, 0.0919], ["S", "4f", 0.4983, 0.0024, 0.2292]], "relaxed_in": "r²SCAN", "starting_structure": "a calculated one from the Alexandria database"}, "values": {"filled_shells": {"Y 4d": {"electrons_per_atom": 1.7, "centre_eV": null, "lower_mark_eV": null, "upper_mark_eV": -1.2}, "Al 3p": {"electrons_per_atom": 1.7, "centre_eV": null, "lower_mark_eV": null, "upper_mark_eV": -2.3}, "S 3p": {"electrons_per_atom": 4.9, "centre_eV": -2.16, "lower_mark_eV": -4.0, "upper_mark_eV": -0.9}}, "shares_within_0.3_eV_of_the_valence_band_top_percent": {"S 3p": 96, "Y 4d": 1, "Sr 4d": 1, "the rest": 2}, "shares_within_0.3_eV_of_the_conduction_band_bottom_percent": {"Y 4d": 57, "Sr 4d": 22, "S 3p": 7, "Al 3p": 3, "the rest": 11}, "shares_of_the_highest_filled_state_percent": {"S 3p": 97, "Y 4d": 1, "the rest": 1}, "shares_of_the_lowest_empty_state_percent": {"Y 4d": 56, "Sr 4d": 25, "S 3p": 5, "Al 3p": 3, "the rest": 11}}, "ground_state": {"method": "r²SCAN", "program": "our DFT code", "energy_above_hull_meV_per_atom": 67, "magnetic_order": "none"}, "notes_on_the_results": {"notes": ["Part of Y 4d lies far down, among the s bands, which pull its lower mark down to −11.6 eV, and can pull its centre too, which comes out at −3.41 eV, so neither is given as a value.", "Part of Al 3p lies far down, among the s bands, which pull its lower mark down to −12.1 eV, and can pull its centre too, which comes out at −6.67 eV, so neither is given as a value."]}, "run_times": {"this_property": ["Our DFT code, r²SCAN single point with density of states, 2 runs (14 atoms, 4×4×4 k-mesh, 648-point k-mesh for the density of states): 28 to 31 s each on 16 vCPUs (AMD EPYC).", "Of these, the runs added for the analysis of the shells (methods run: r²SCAN) used 7.5 vCPU-minutes.", "Of these, the runs added for the analysis of the band edges (methods run: r²SCAN) used 8.3 vCPU-minutes.", "A calculation may also rest on runs that weren't added for it."]}}